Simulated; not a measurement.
{"material": "amorphous Ti₅₅Ge₃₇Al₈ oxide", "family": "optical oxide films and glasses", "design": {"base": "Ti", "second": "Ge", "second_percent": 37, "third": "Al", "third_percent": 8, "fourth": null, "fourth_percent": 0}, "nominal_atomic_percent": {"Al": 2.7, "Ge": 12.5, "O": 66.22, "Ti": 18.58}, "method": "One cell of this glass, which learned potentials quenched from the melt and DFT then relaxed. One cell's values scatter about the glass's. Springs kept the hot anions from pairing. So fast a quench leaves more disorder than a real glass has, and the composition may really crystallise or unmix. VASP then calculated the cells in r²SCAN+rVV10 at one k-point, without spin. A cell counts as relaxed if no force is over 0.15 eV/Å. A learned potential proposes how the ions follow a strain or a field, and directions in which it slides are pinned. That can leave one cell's modulus a fifth too high. The moduli are Voigt's averages, an upper bound. Neighbours are counted within 1.32 times the cation's usual distance to its three nearest anions, and their means are over the cations. The mean bond length averages each kind of bond's median. The formation energy is from the elements' crystals and molecules, whose runs had their own cutoff and k-meshes, with no correction. The electrons' responses are plain r²SCAN's. The spectrum is of independent electrons on a finer mesh, with the empty bands raised by HSE06's shift. Tauc's line is fitted where α is 30,000 to 200,000 per cm, and no gap is given where it ends well below the cells' lowest transitions. The index is at 633 nm, from ε∞ in a finite field, with that spectrum's dispersion.", "check_against_measurements": {"summary": "Against measurements on dense films and bulk glasses of oxides and oxynitrides, this method's mean error, and its root-mean-square error in a change, were: density 1% low and 5% (45 cases); Young's modulus 18% low and 21% (29 cases); index 1% high and 3% (34 cases); dielectric constant κ 3% low and 37% (76 cases); Tauc gap 13% low and 23% (31 cases, and 1 with no value). Over amorphous materials of all sorts, they were 1% high and 2% for 50 bond lengths, and 1% high and 13% for 53 coordination numbers. No formation energy or thermal conductivity was compared.", "properties": {"density": {"bar": "met", "least_change_taken_as_resolved": "12%"}, "Young's modulus": {"bar": "missed, with an error in a change of 21% (23% among films), against a bar of 11% and 64% for predicting no change", "least_change_taken_as_resolved": "26%"}, "refractive index": {"bar": "missed, with an error in a change of 4.1% among films, against a bar of 3.5% and 19% for predicting no change", "least_change_taken_as_resolved": "7%"}, "dielectric constant κ": {"bar": "missed, with an error in a change of 37% (45% among films), against a bar of 15% and 90% for predicting no change", "least_change_taken_as_resolved": "57%"}, "Tauc gap": {"bar": "missed, with an error in a change of 23%, against a bar of 9% and 39% for predicting no change", "least_change_taken_as_resolved": "26%"}, "mean bond length": {"bar": "missed, with an error in a change of 2.7% among films, against a bar of 2% and 22% for predicting no change", "least_change_taken_as_resolved": "4%"}, "mean coordination number": {"bar": "missed, with an error in a change of 13% (15% among films), against a bar of 10% and 69% for predicting no change", "least_change_taken_as_resolved": "17%"}}}, "atoms_in_the_cell": {"Al": 4, "Ge": 12, "O": 66, "Ti": 18}, "density_g_per_cm3": 3.864, "youngs_modulus_gpa": 99.622, "mean_coordination": 5.029, "mean_bond_length_angstrom": 1.874, "formation_energy_ev_per_atom": -2.69, "static_dielectric_constant": 16.451, "refractive_index": 2.055, "tauc_gap_ev": 4.049, "bulk_modulus_gpa": 82.043, "shear_modulus_gpa": 38.387, "electronic_dielectric_constant": 4.033, "hse06_gap_between_levels_at_gamma_ev": 4.047, "failures": [], "structure_from_the_learned_potential": {"cubic_cell_side_angstrom": 10.756, "positions_angstrom": {"Al": [[8.025, 7.212, 8.673], [8.091, 1.175, 5.206], [2.916, 1.91, 4.128], [6.011, 2.23, 0.004]], "Ge": [[4.416, 5.152, 0.353], [7.242, 6.645, 0.824], [1.769, 2.944, 6.748], [6.358, 8.828, 6.348], [7.714, 10.199, 0.63], [3.718, 7.914, 5.095], [10.523, 1.002, 3.811], [1.088, 9.314, 5.591], [2.775, 7.267, 9.782], [8.682, 2.083, 9.703], [1.477, 5.889, 1.721], [0.336, 8.084, 8.114]], "O": [[7.618, 1.142, 0.198], [2.507, 1.52, 5.841], [5.331, 7.46, 5.78], [9.198, 4.711, 2.779], [3.282, 5.231, 1.711], [1.588, 0.849, 3.278], [1.92, 4.041, 5.356], [7.793, 7.415, 2.329], [8.011, 7.588, 10.36], [6.407, 9.547, 10.423], [9.502, 2.343, 4.713], [10.526, 6.803, 1.747], [9.508, 0.666, 9.103], [7.013, 2.793, 9.337], [8.67, 0.187, 6.532], [4.849, 1.08, 10.018], [0.237, 0.111, 5.347], [3.934, 0.497, 3.775], [7.765, 4.996, 0.646], [10.257, 5.621, 4.751], [7.261, 8.342, 7.673], [2.429, 3.146, 2.902], [0.514, 9.724, 7.435], [9.538, 2.887, 0.247], [3.921, 8.562, 3.508], [7.389, 2.361, 6.461], [9.661, 8.294, 3.888], [0.625, 5.038, 7.228], [1.73, 5.884, 3.448], [2.676, 3.251, 8.214], [2.984, 6.348, 5.414], [5.507, 6.467, 0.746], [3.714, 8.709, 9.794], [2.888, 9.302, 6.048], [1.467, 9.62, 1.384], [5.897, 4.463, 6.541], [3.619, 5.766, 9.685], [9.234, 9.574, 1.233], [9.667, 7.078, 7.999], [0.298, 2.134, 7.152], [1.803, 7.176, 0.513], [10.431, 1.903, 2.284], [9.192, 3.291, 8.433], [6.463, 1.25, 4.406], [8.914, 0.17, 3.775], [7.722, 5.496, 8.48], [7.828, 6.304, 4.623], [2.082, 1.975, 0.102], [10.166, 5.314, 9.959], [5.687, 1.968, 1.763], [0.775, 4.339, 1.23], [5.237, 10.026, 6.863], [7.011, 3.937, 4.349], [4.239, 10.255, 1.494], [6.88, 10.137, 2.222], [2.97, 0.573, 8.446], [4.924, 5.641, 3.762], [1.455, 8.99, 3.896], [4.709, 3.517, 10.56], [4.235, 3.188, 4.485], [8.747, 4.541, 6.435], [0.077, 8.675, 9.819], [7.135, 9.225, 4.834], [4.816, 1.835, 6.83], [0.635, 7.674, 6.148], [1.856, 7.262, 8.334]], "Ti": [[2.648, 9.879, 2.839], [8.199, 9.219, 3.404], [1.24, 2.549, 1.656], [10.161, 0.552, 7.368], [4.677, 10.033, 10.54], [9.534, 4.554, 0.799], [3.318, 4.813, 3.824], [8.846, 4.135, 4.642], [7.381, 3.838, 7.651], [6.263, 5.577, 4.996], [3.255, 2.104, 9.51], [9.811, 5.044, 8.221], [0.122, 8.582, 0.809], [5.727, 2.701, 5.547], [1.066, 5.837, 5.633], [9.304, 6.578, 3.346], [5.549, 0.617, 2.826], [3.764, 0.346, 6.855]]}}, "structure_relaxed_by_dft": {"cubic_cell_side_angstrom": 10.758, "positions_angstrom": {"Al": [[8.048, 7.195, 8.656], [8.1, 1.18, 5.204], [2.909, 1.924, 4.163], [6.001, 2.224, 0.014]], "Ge": [[4.431, 5.164, 0.379], [7.248, 6.662, 0.825], [1.695, 3.071, 6.776], [6.356, 8.857, 6.361], [7.703, 10.167, 0.622], [3.723, 7.941, 5.092], [10.532, 1.015, 3.822], [1.076, 9.299, 5.58], [2.781, 7.263, 9.777], [8.663, 2.054, 9.69], [1.456, 5.903, 1.732], [0.352, 8.049, 8.103]], "O": [[7.591, 1.107, 0.163], [2.5, 1.589, 5.88], [5.335, 7.476, 5.782], [9.209, 4.726, 2.789], [3.26, 5.245, 1.717], [1.592, 0.855, 3.304], [1.946, 4.049, 5.281], [7.817, 7.432, 2.325], [8.023, 7.59, 10.345], [6.359, 9.517, 10.452], [9.505, 2.359, 4.706], [10.543, 6.837, 1.772], [9.519, 0.644, 9.106], [6.995, 2.794, 9.333], [8.663, 0.192, 6.536], [4.842, 1.085, 10.02], [0.231, 0.103, 5.348], [3.927, 0.501, 3.812], [7.769, 5.006, 0.645], [10.244, 5.641, 4.76], [7.299, 8.333, 7.651], [2.465, 3.131, 2.888], [0.514, 9.691, 7.42], [9.491, 2.867, 0.257], [3.938, 8.584, 3.493], [7.41, 2.391, 6.436], [9.648, 8.303, 3.929], [0.666, 4.859, 7.157], [1.716, 5.866, 3.474], [2.685, 3.277, 8.224], [2.994, 6.369, 5.417], [5.51, 6.482, 0.817], [3.649, 8.754, 9.774], [2.88, 9.316, 6.04], [1.474, 9.648, 1.368], [5.9, 4.474, 6.549], [3.685, 5.793, 9.687], [9.239, 9.57, 1.235], [9.688, 7.022, 7.983], [0.294, 2.102, 7.151], [1.805, 7.18, 0.515], [10.452, 1.897, 2.272], [9.183, 3.271, 8.421], [6.468, 1.245, 4.417], [8.918, 0.179, 3.772], [7.734, 5.479, 8.496], [7.822, 6.299, 4.621], [2.084, 1.976, 0.097], [10.185, 5.258, 9.95], [5.697, 1.947, 1.776], [0.76, 4.334, 1.252], [5.227, 10.047, 6.88], [6.994, 3.947, 4.341], [4.23, 10.288, 1.507], [6.878, 10.135, 2.225], [2.957, 0.59, 8.451], [4.925, 5.641, 3.756], [1.454, 8.98, 3.878], [4.714, 3.523, 10.599], [4.258, 3.188, 4.479], [8.752, 4.565, 6.441], [0.087, 8.647, 9.805], [7.114, 9.256, 4.83], [4.834, 1.847, 6.846], [0.65, 7.638, 6.138], [1.844, 7.173, 8.335]], "Ti": [[2.651, 9.898, 2.841], [8.202, 9.239, 3.416], [1.256, 2.546, 1.65], [10.173, 0.532, 7.37], [4.642, 10.048, 10.543], [9.531, 4.526, 0.801], [3.328, 4.792, 3.79], [8.826, 4.15, 4.65], [7.365, 3.845, 7.666], [6.246, 5.587, 5.004], [3.251, 2.119, 9.499], [9.841, 4.999, 8.209], [0.138, 8.602, 0.8], [5.735, 2.691, 5.542], [1.094, 5.829, 5.555], [9.302, 6.593, 3.358], [5.539, 0.597, 2.838], [3.737, 0.384, 6.85]]}}, "run_times": ["melt and quench on the learned potential PET-MAD-S 1.6 (with VASP's single points, to correct its pressure), 6 runs (100 to 101 atoms): 8,178 to 10,283 s each on 4 vCPUs (AMD EPYC).", "r²SCAN+rVV10 relaxation in VASP, 6 runs (100 to 101 atoms): 961 to 3,777 s each on 16 vCPUs (AMD EPYC, Intel Xeon).", "r²SCAN response to a field in VASP, 4 runs (100 to 101 atoms): 1,094 to 3,863 s each on 16 vCPUs (AMD EPYC, Intel Xeon).", "r²SCAN+rVV10 force constants in VASP, 4 runs (100 to 101 atoms): 1,515 to 3,940 s each on 16 vCPUs (AMD EPYC).", "r²SCAN+rVV10 elastic constants in VASP, 6 runs (100 to 101 atoms): 1,860 to 4,907 s each on 16 vCPUs (AMD EPYC, Intel Xeon).", "HSE06 levels in VASP, 4 runs (100 to 101 atoms): 213 to 488 s each on 16 vCPUs (AMD EPYC, Intel Xeon).", "r²SCAN optical spectrum in VASP, 4 runs (100 to 101 atoms): 950 to 1,436 s each on 16 vCPUs (AMD EPYC)."]}